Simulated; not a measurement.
{"formula": "PrNd4N5", "space_group": "I4", "property": "effective masses", "method": {"name": "r²SCAN without spin–orbit coupling or phonons, as the bare bands' conductivity masses, averaged over each edge's carriers at 300 K", "program": "Our DFT code and BoltzTraP2 26.3.1"}, "notes": ["A carrier's mass is the harmonic mean over directions.", "The distance to the next band is the least at one k-point, among the states within 0.1 eV of the edge.", "Real 4f levels, which are left out, can lie within the gap, and then take the place of a band edge.", "Coordinates of k are in the reciprocal axes of the conventional cell.", "The remaining notes are on the crystal's structure and ground state.", "Pr and Nd are calculated as trivalent, with their 4f electrons held in the core, so those moments and levels are left out. Their PAW files are pslibrary's, regenerated with an added f projector that was set by agreement with VASP."], "caution": "Some of these results are doubtful; see the notes after them.", "structure": {"cell": {"a": 8.153, "c": 5.195}, "sites": [["Pr", "2a", 0, 0, 0], ["Nd", "8c", 0.0998, 0.3004, 0.4993], ["N", "2a", 0, 0, 0.5153], ["N", "8c", 0.1006, 0.3017, 0.0184]], "relaxed_in": "r²SCAN", "starting_structure": "a calculated one from the Alexandria database"}, "values": {"electron_mass_mₑ": 0.12, "electron_masses_by_direction_mₑ": {"in the ab plane": 0.079, "along c": 1.3}, "electron_density_of_states_mass_mₑ": 0.18, "effective_density_of_conduction_states_at_300_K_per_cm3": 1.9e+18, "conduction_bottom_at": "zone-boundary point k = (1, 0, 0)", "distance_to_the_next_conduction_band_eV": 1.3, "hole_mass_mₑ": 0.54, "hole_masses_by_direction_mₑ": {"in the ab plane": 0.59, "along c": 0.46}, "hole_density_of_states_mass_mₑ": 1.5, "effective_density_of_valence_states_at_300_K_per_cm3": 4.7e+19, "valence_top_at": "near k = (0.06, 0.04, 0)", "distance_to_the_next_valence_band_eV": 0.0}, "ground_state": {"method": "r²SCAN", "program": "our DFT code", "energy_above_hull_meV_per_atom": 0, "magnetic_order_without_4f_moments": "none"}, "notes_on_the_results": {"notes": ["The gap of these bands, 0.18 eV, is well under HSE06's, 0.64, so a light band's mass is probably too light.", "The remaining notes are on the crystal's structure and ground state.", "In r²SCAN, a gap as narrow as this crystal's is often half the real one, or less."], "on_the_method": {"known_error": "These bands' gap is far from HSE06's, which our tests don't cover, and a light band's mass can then be off by a factor of two or more."}}, "run_times": {"this_property": ["Our DFT code, r²SCAN single point with band energies, 2 runs (10 atoms, 160 k-points): 8 s (bands at 1 k-point) and 10 s (bands at 50 k-points) on 4 vCPUs (AMD EPYC).", "Our DFT code, r²SCAN single point with band energies, 5 runs (10 atoms, 160 k-points): from 7 s to 22 s (both of those: bands at 320 k-points) on 16 vCPUs, summing to 77 s.", "BoltzTraP2, band interpolation and Boltzmann transport (10 atoms, 5 bands, 775 irreducible k-points): 27 s on 4 vCPUs (Intel Xeon).", "Together these used 24 vCPU-minutes."]}}